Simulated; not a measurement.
{"step": "H in the S vacancy → the vacancy + H on a nearby anion, in a cell of charge +1", "site": "a vacancy of S", "place": "1.5 Å into the monolayer MoS₂ from interface 1, monolayer MoS₂ under amorphous HfO₂", "stack": "amorphous HfO₂ on monolayer MoS₂", "series": ["the reactions of one S vacancy (at S7, a vacancy of S) in a stack of amorphous HfO₂ on monolayer MoS₂, by the reagent", "H in the S vacancy → the vacancy + H on a nearby anion, in a cell of charge +1, at the vacancy that S7 leaves in a stack of amorphous HfO₂ on monolayer MoS₂, and in stacks of the same bonding, by the sheet's metal"], "model": "The clean cell has 198 atoms and is 12.7 × 11.0 Å in the plane. It repeats 6 Å of monolayer MoS₂ and 13 Å of amorphous HfO₂, with no vacuum. The periodic stack alternates unstrained monolayer MoS₂ with amorphous HfO₂, whose outermost O atoms are 11 Å apart, across van der Waals gaps. One S atom has a weak bond of 2.9 Å to an exposed Hf. The oxide's faces have 2.9 hydroxyl groups per nm². The oxide was melted and quenched alone, between flat walls, on the learned potential NEP89, and then annealed on the learned potential PET-MAD, while a restraint kept the film from polarising along the normal. This one was chosen from 8 that r²SCAN+rVV10 relaxed, by their energies, gaps, built-in fields and odd coordinations. r²SCAN+rVV10 aged it by keeping whichever of 252 local disturbances lowered it without ordering the glass further, and relaxed its atoms and its period. It is one model of many possible local structures.", "method": "Plane-wave PAW DFT in our DFT code, with waves that fade out about a cutoff of 510 eV and end at 561, the one k-point (¼, ¼, ¼) and 0.01 eV of Gaussian smearing. A model of springs sketched routes for this step, with its possible partners and the sides from which they meet. A learned potential followed those, and proposed 4 routes. The meta-GGA r²SCAN took a single point at each one's top, and relaxed the ends of each, with all atoms free in a fixed lattice. It ran a climbing-image nudged elastic band of five inner images on 3 of them, and the one with about the lowest top is given, with a preference for the named bonds and for low ends. The screened hybrid HSE06 then relaxed that route's ends and band again. The values in the double range-separated hybrid HISS are single points on HSE06's structures. In this stack r²SCAN has rVV10 and HSE06 has D3(BJ), and the others have no dispersion. A charge's periodic images are removed by this study's own solution of Komsa and Pasquarello's model for layered dielectrics. A band edge is the bulk's in the same functional, lined up by the potential in its layer. In the model that corrects for periodic images, the sheet has its bulk crystal's permittivities over one layer's spacing, and a further 0.6 Å of vacuum, with smoothed edges, parts it from the insulator on each side. That width was fitted to the far atoms' potentials in 58 charged states of such stacks with glasses, and in five with h-BN. Every functional's start, top and end were solved with a search for lower electronic states. This is one step at one site of one model, and another mechanism can be lower. The energies have no vibrations, tunnelling or temperature.", "known_errors": "Against 10 measured activation energies of H₂'s reaction with dangling bonds and of the H's loss, with zero-point terms, HSE06 was 0.35 eV off on average (16% of their size). That missed our marks, but beat predicting no change between like cases. The others' mean misses were: HISS 0.36 eV (17%), r²SCAN 0.39 eV (18%). At the Si and Ge of a channel, its barriers counted from H₂ in the gas were on average 0.33 eV too low (21%), and its energies to free an H atom 0.48 eV too high (18%). Some of the measured barriers count from H₂ dissolved in the oxide, which could move that first error by 0.1 eV (6%) either way. Those are all in Si, SiGe, SiC or SiO₂, and no other material's, passivant's or step's energy was checked. In 162 cases drawn at random, a wider search from another seed found a top over 0.1 eV lower in r²SCAN for 11, by up to 1.05 eV (65% of its barrier). In 124 cases, VASP's r²SCAN barrier on the same structures differed by 0.01 eV on average (0.9%).", "notes": ["In r²SCAN another route's end, with the products placed otherwise, lies 0.21 eV under this one's, so the barrier from there is that much higher."], "conventions": "The reaction energy is the end's less the start's. Each is this route's own local minimum, with the reactants or the products side by side, and their lowest form can lie well under it. Atoms keep their numbers in the clean stack, but for added ones and the site's own H, which follow those, and z runs across the layers. Each near atom is given in one periodic image, so a bond may cross the cell's edge. An IAO charge is an atom's charge in our DFT code's intrinsic atomic orbitals. This thin cell's gap is wider than the bulk's, so it can hold a carrier on atoms that it would leave in a thick layer.", "bonds_in_HSE06": {"broken": ["Mo6–H199", "Mo17–H199", "Mo20–H199"], "formed": ["O160–H199"]}, "barrier_eV": {"HSE06": 1.54, "HISS": 1.58, "r²SCAN": 1.51}, "reverse_barrier_eV": {"HSE06": 2.86, "HISS": 3.1, "r²SCAN": 2.63}, "reaction_energy_eV": {"HSE06": -1.32, "HISS": -1.52, "r²SCAN": -1.12}, "agreement_of_the_functionals": {"spread_of_the_barrier": "0.07 eV, or 5% of HSE06's barrier", "all_give_the_reaction_energy_one_sign": true}, "paths": {"HSE06": {"distance_along_it_angstrom": [0.0, 1.24, 2.37, 3.47, 4.68, 5.87, 7.02], "uncorrected_energy_eV": [0.0, 0.02, 0.95, 1.53, -1.11, -1.28, -1.3], "lengths_angstrom": {"Mo6–H199": [2.06, 2.04, 2.65, 3.47, 3.93, 3.88, 3.63], "S10–H199": [3.18, 3.1, 2.12, 1.41, 2.1, 2.44, 2.86], "Mo17–H199": [2.03, 2.1, 3.14, 4.13, 4.87, 4.85, 5.07], "Mo20–H199": [2.06, 2.03, 1.78, 2.33, 3.51, 3.72, 4.11], "O160–H199": [3.76, 3.62, 2.91, 2.27, 0.98, 0.96, 0.97]}}, "r²SCAN": {"distance_along_it_angstrom": [0.0, 0.95, 2.0, 3.05, 4.28, 5.38, 6.38], "uncorrected_energy_eV": [0.0, 0.06, 1.01, 1.5, -0.85, -1.09, -1.11], "lengths_angstrom": {"Mo6–H199": [2.06, 2.04, 2.68, 3.47, 3.92, 3.87, 3.65], "S10–H199": [3.17, 2.98, 2.09, 1.41, 2.02, 2.47, 2.83], "Mo17–H199": [2.03, 2.23, 3.19, 4.14, 4.94, 4.87, 5.1], "Mo20–H199": [2.05, 1.98, 1.8, 2.37, 3.54, 3.77, 4.12], "O160–H199": [3.81, 3.58, 2.95, 2.32, 0.99, 0.96, 0.97]}}}, "hydrogen's_vibrations_in_r²SCAN": {"moving_atoms_with_all_others_held": ["H199"], "harmonic_modes_per_cm": {"start": [773, 804, 1047], "top": ["581i", 535, 2070], "end": [432, 740, 3465]}, "zero_point_energy_to_add_eV": {"barrier": {"H": -0.001, "D": -0.001}, "reverse_barrier": {"H": -0.126, "D": -0.089}, "reaction_energy": {"H": 0.125, "D": 0.088}}}, "rates": {"about": "Estimates as (kT/h) exp(−barrier/kT), with any zero-point term above, and with no entropy or tunnelling. They are for atoms that already lie as at that end, so the supply of a reactant isn't in them. A barrier under 0.15 eV has none, nor has a path with no top between its ends, or an end that is held or that lies over a dip. The isotope ratio is from the harmonic partition functions of the modes above. An error of 0.1 eV is a factor of 18 at 125 °C, and of 6 at 400 °C.", "forward at 125 °C": {"log10_per_second": {"HSE06": -6.6, "HISS": -7.1, "r²SCAN": -6.2}, "spread_in_decades": 0.9, "rate_over_that_with_D_for_every_moving_H": 1.1}, "forward at 400 °C": {"log10_per_second": {"HSE06": 1.6, "HISS": 1.3, "r²SCAN": 1.8}, "spread_in_decades": 0.5, "rate_over_that_with_D_for_every_moving_H": 1.2}, "reverse at 125 °C": {"log10_per_second": {"HSE06": -21.7, "HISS": -24.7, "r²SCAN": -18.8}, "spread_in_decades": 5.9, "rate_over_that_with_D_for_every_moving_H": 3.3}, "reverse at 400 °C": {"log10_per_second": {"HSE06": -7.3, "HISS": -9.1, "r²SCAN": -5.6}, "spread_in_decades": 3.5, "rate_over_that_with_D_for_every_moving_H": 2.2}}, "electrons_in_HSE06": {"gap of monolayer MoS₂, eV": 2.12, "start": {"iao_charges": {"H199": -0.24, "Mo20": 0.46, "Mo6": 0.46, "Mo17": 0.45, "S10": -0.15}, "localised orbitals over the valence edge of monolayer MoS₂": [{"eV": 1.12, "spin": "both", "filling": 0.0, "largest_shares": {"Mo17": 0.25, "Mo6": 0.13, "Mo20": 0.13, "H199": 0.08}}]}, "top": {"iao_charges": {"H199": 0.16, "Mo20": 0.35, "Mo6": 0.39, "Mo17": 0.39, "S10": -0.06}, "localised orbitals over the valence edge of monolayer MoS₂": [{"eV": -0.57, "spin": "both", "filling": 1.0, "largest_shares": {"Mo17": 0.11, "Mo20": 0.11, "Mo6": 0.1, "S8": 0.05}}, {"eV": 1.22, "spin": "both", "filling": 0.0, "largest_shares": {"Mo17": 0.27, "Mo20": 0.18, "Mo6": 0.06}}]}, "end": {"iao_charges": {"H199": 0.35, "Mo20": 0.38, "Mo6": 0.37, "Mo17": 0.37, "S10": -0.2}, "localised orbitals over the valence edge of monolayer MoS₂": [{"eV": -0.21, "spin": "both", "filling": 1.0, "largest_shares": {"Mo6": 0.12, "Mo17": 0.12, "Mo20": 0.11, "S8": 0.05}}, {"eV": 1.71, "spin": "both", "filling": 0.0, "largest_shares": {"Mo20": 0.21, "Mo6": 0.18, "Mo17": 0.18}}]}}, "ends_in_HSE06": {"start": [{"atom": "H199", "bonds_angstrom": {"Mo17": 2.029, "Mo20": 2.057, "Mo6": 2.063}, "bond_angles_degrees": [98.5, 98.8, 99.0]}, {"atom": "Mo20", "bonds_angstrom": {"H199": 2.057, "S11": 2.37, "S21": 2.376, "S22": 2.378, "S8": 2.378, "S10": 2.379}}, {"atom": "Mo6", "bonds_angstrom": {"H199": 2.063, "S2": 2.374, "S3": 2.374, "S28": 2.378, "S8": 2.379, "S27": 2.381}}, {"atom": "Mo17", "bonds_angstrom": {"H199": 2.029, "S40": 2.37, "S18": 2.379, "S8": 2.381, "S19": 2.383, "S39": 2.39}}, {"atom": "S10", "bonds_angstrom": {"Mo20": 2.379, "Mo9": 2.387, "Mo23": 2.411}, "bond_angles_degrees": [82.5, 83.0, 83.6]}], "end": [{"atom": "H199", "bonds_angstrom": {"O160": 0.966}}, {"atom": "Mo20", "bonds_angstrom": {"S8": 2.356, "S22": 2.371, "S11": 2.374, "S21": 2.378, "S10": 2.379}}, {"atom": "Mo6", "bonds_angstrom": {"S8": 2.352, "S2": 2.373, "S28": 2.373, "S3": 2.375, "S27": 2.382}}, {"atom": "Mo17", "bonds_angstrom": {"S8": 2.361, "S40": 2.363, "S19": 2.379, "S18": 2.382, "S39": 2.388}}, {"atom": "S10", "bonds_angstrom": {"Mo20": 2.379, "Mo9": 2.383, "Mo23": 2.417}, "bond_angles_degrees": [82.7, 82.8, 84.0]}]}, "near_atoms_in_HSE06_angstrom": {"start": {"H199": [0.98, -1.57, -1.2], "S10": [-0.58, 1.13, -0.63], "O160": [-1.0, -0.91, 1.92], "Mo20": [0.97, 0.23, -2.19], "S21": [2.53, 1.14, -0.66], "S2": [-2.16, -1.59, -0.64], "Mo9": [-2.17, 0.23, -2.17], "Mo6": [-0.6, -2.47, -2.19], "O139": [-1.87, 1.85, 2.33], "Mo23": [-0.61, 3.0, -2.15], "Hf69": [-0.39, -2.4, 3.05], "Hf75": [-2.42, -0.06, 3.06], "O124": [1.69, -1.82, 2.98], "S11": [-0.6, 1.17, -3.7], "S24": [0.98, 3.95, -0.63], "S4": [-3.77, 1.18, -0.64], "Mo17": [2.52, -2.46, -2.19], "S8": [0.95, -1.57, -3.75], "S18": [4.08, -1.56, -0.64], "Mo35": [2.55, 3.01, -2.17], "S27": [-0.6, -4.28, -0.64], "S13": [-2.19, 3.92, -0.63], "S22": [2.52, 1.18, -3.73], "Mo32": [4.11, 0.24, -2.2], "O128": [-4.09, -0.35, 2.04], "S39": [2.53, -4.27, -0.63]}, "top, those over 0.1 Å from the start": {"H199": [0.0, 0.0, 0.0], "S10": [-0.84, 0.99, -0.54], "Mo20": [0.82, 0.07, -2.18], "S21": [2.39, 1.01, -0.66], "S2": [-2.3, -1.73, -0.62], "Mo9": [-2.35, 0.08, -2.15], "Mo6": [-0.74, -2.58, -2.2], "Mo23": [-0.72, 2.88, -2.13], "S11": [-0.75, 1.03, -3.66], "S24": [0.86, 3.83, -0.62], "S4": [-3.94, 1.05, -0.63], "Mo17": [2.37, -2.59, -2.18], "S8": [0.82, -1.69, -3.73], "S18": [3.92, -1.68, -0.63], "Mo35": [2.4, 2.88, -2.18], "S27": [-0.73, -4.39, -0.64], "S13": [-2.32, 3.8, -0.62], "S22": [2.36, 1.03, -3.72], "Mo32": [3.96, 0.12, -2.19], "S39": [2.38, -4.39, -0.62]}, "end, those over 0.1 Å from the start": {"H199": [-1.22, -0.98, 1.03], "S10": [-0.69, 1.22, -0.71], "Mo20": [0.85, 0.31, -2.28], "S21": [2.39, 1.22, -0.71], "S2": [-2.25, -1.48, -0.73], "Mo9": [-2.3, 0.35, -2.24], "Mo6": [-0.69, -2.37, -2.28], "Mo23": [-0.72, 3.11, -2.23], "Hf69": [-0.32, -2.45, 3.14], "Hf75": [-2.47, -0.01, 3.25], "S11": [-0.72, 1.27, -3.78], "S24": [0.85, 4.05, -0.7], "S4": [-3.87, 1.28, -0.68], "Mo17": [2.38, -2.35, -2.26], "S8": [0.85, -1.47, -3.82], "S18": [3.93, -1.46, -0.68], "Mo35": [2.43, 3.1, -2.23], "S27": [-0.7, -4.16, -0.71], "S13": [-2.29, 4.03, -0.69], "S22": [2.41, 1.27, -3.78], "Mo32": [3.99, 0.34, -2.23], "O128": [-4.02, -0.38, 2.12], "S39": [2.39, -4.16, -0.69]}}, "other_routes_in_r²SCAN": ["Its top lies 0.13 eV over the given one's.", "Its top lies 0.21 eV over the given one's."], "run_times": ["r²SCAN relaxation in our DFT code (198 atoms): 98 s on 16 vCPUs (AMD EPYC).", "r²SCAN single point with a search for lower states in our DFT code, 4 runs (198 atoms): 454 to 641 s each on 16 vCPUs (AMD EPYC, Intel Xeon).", "sketches of the reaction's routes from a model of springs: 3 s on 2 vCPUs (AMD EPYC).", "searches for saddles and their ends with a learned potential, and not DFT (198 atoms): 23 s on one shared H100.", "r²SCAN single point in our DFT code, 4 runs (198 atoms): 45 to 64 s each on 16 vCPUs (AMD EPYC, Intel Xeon).", "r²SCAN relaxation of a reaction's end in our DFT code, 8 runs (198 atoms): 126 to 454 s each on 16 vCPUs (AMD EPYC, Intel Xeon).", "r²SCAN elastic band in our DFT code, 3 runs (198 atoms): 954 to 2,693 s each on 16 vCPUs (AMD EPYC, Intel Xeon).", "HSE06 relaxation in our DFT code (198 atoms): 648 s on 16 vCPUs (AMD EPYC).", "HSE06 single point with a search for lower states in our DFT code, 4 runs (198 atoms): 58 to 60 s each on one H200.", "HSE06 relaxation of a reaction's end in our DFT code, 2 runs (198 atoms): 20 to 23 s each on one H200.", "HSE06 elastic band in our DFT code (198 atoms): 110 s on one H200.", "HISS single point with a search for lower states in our DFT code, 3 runs (198 atoms): 83 to 118 s each on one H200.", "HISS single point with a search for lower states in our DFT code (198 atoms): 92 s on one H100.", "r²SCAN displacements of hydrogen in our DFT code, 3 runs (198 atoms): 182 to 222 s each on 16 vCPUs (AMD EPYC)."]}